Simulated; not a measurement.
{"formula": "KGaZrCl6", "space_group": "P4_2nm", "property": "spin–orbit splittings at the band edges", "method": {"name": "r²SCAN with spin–orbit coupling", "program": "dft", "known_error": "In our tests on 11 semiconductors with no atom heavier than tellurium, r²SCAN's split-off energies were typically 5% under the measured ones (in Carrier and Wei, arXiv:cond-mat/0403409), while its gaps are usually too narrow, and its spin splittings have had only one test against measurement (Sakano et al., arXiv:1205.3005)."}, "notes": ["The bands, and so the gap, were made self-consistent with spin–orbit coupling, with no atom moved.", "Coordinates of k are in the reciprocal axes of the conventional cell.", "The remaining notes are on the crystal's structure and ground state.", "The gap of a halide in r²SCAN+rVV10 is typically 25 to 35% too narrow, by our tests."], "values": {"r²SCAN_gap_without_the_coupling_eV": 2.99, "r²SCAN_gap_with_the_coupling_eV": 2.96, "valence_top_at": "near k = (0.42, 0, 0)", "conduction_bottom_at": "A", "valence_spin_splitting_meV": 16, "valence_spin_splitting_coefficient_α_eV_Å": 0.25, "conduction_spin_splitting_meV": 0, "conduction_spin_splitting_coefficient_α_eV_Å": "under 0.05"}, "structure": {"cell": {"a": 6.687, "c": 12.519}, "sites": [["K", "2a", 0, 0, 0], ["Ga", "2a", 0, 0, 0.3337], ["Zr", "2a", 0, 0, 0.6614], ["Cl", "4c", 0.1782, 0.1782, 0.514], ["Cl", "4c", 0.1869, 0.1869, 0.7994], ["Cl", "4c", 0.2397, 0.2397, 0.1633]], "relaxed_in": "r²SCAN+rVV10", "starting_structure": "a calculated one from the Alexandria database"}, "ground_state": {"method": "r²SCAN+rVV10", "program": "dft", "energy_above_hull_meV_per_atom": 79, "magnetic_order": "none"}, "notes_on_the_results": {"notes": ["Without the coupling, neither edge is a threefold level that lies clear of the other bands, so no split-off energy is given.", "Spins at the valence edge: the band's two branches lie 16 meV apart. The edge lies 0.078 Å⁻¹ from X, where time reversal makes them meet, and 7.2 meV higher than the band there. Near X they part by 2αk, with a linear coefficient α of 0.25 eV Å along [1 0 0] and next to nothing across it. The spins keep mostly to one axis, along [0 1 0]. Their component along it makes up 100% of their squared length, with each direction of k weighted by its splitting squared. The points that are equivalent to it, or nearly, have other axes, and over them all the share is 50%. Rashba's pattern makes up 50% of the spins' squared length, with the same weights.", "Spins at the conduction edge: the band's two branches lie within 1 meV of each other. Near A they have no splitting that is linear in k, or one with a coefficient under 0.05 eV Å. The fit gives about 0.023, which is too small to be resolved here."]}, "run_times": {"this_property": ["r²SCAN single point, 2 runs (18 atoms): 14 s (16 k-points) and 42 s (64 k-points) on 4 vCPUs (Intel Xeon).", "r²SCAN single point with band energies, 2 runs (18 atoms, 16 k-points): 10 s (bands at 31 k-points) and 15 s (bands at 23 k-points) on 16 vCPUs (Intel Xeon).", "r²SCAN single point with band energies (18 atoms, 16 k-points, bands at 14 k-points): 35 s on 4 vCPUs (Intel Xeon).", "r²SCAN+SOC single point with band energies (18 atoms, 16 k-points, with a search for the band edges over many further k-points): 2.4 min on 16 vCPUs (Intel Xeon).", "Together these used 50 vCPU-minutes."]}}